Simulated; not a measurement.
{"formula": "Fe7Pt6", "space_group": "R-3m", "property": "orbital make-up of the electronic states", "method": {"name": "r²SCAN, with Löwdin's projections of the states", "program": "our DFT code", "known_error": "In our tests on 61 crystals, our DFT code and VASP agreed within 0.05 eV on a centre and 1 point on a share nine times in ten, but another choice of orbitals often changes a share by 10 to 60% of itself, and typically moves a centre by 0.1 eV, or by 0.3 for an early metal's d and 0.7 for a metal's p."}, "notes": ["Our DFT code projects the states on free atoms' orbitals, made orthogonal by Löwdin's method, and our own script averages over energy, so counts and shares are approximate.", "A shell's centre is the mean energy of the middle 80% of its filled states, over all its element's atoms, and its marks are the means around their 10% and 90% points. Its count includes its share of the bonds, so a formally empty shell has one too.", "Energies are from the Fermi level, and states are counted down to −12 eV. A shell may have gaps between its marks, so its centre is a mean and needn't be a level. Weight in a distant band can pull a mark far out, and the centre too.", "Densities of states are of both spins, and are converged to about 5%, except beside narrow peaks and in dips. Those at the Fermi level are averaged over about 0.1 eV, so beside a steep edge they take in its tail.", "The rest of the states lies in shells that aren't named, such as most elements' outer s, or in no orbital, as between the atoms. Most metals' empty p shells aren't projected on, so their neighbours' counts and shares take in part of that weight.", "These states are calculated without spin–orbit coupling, which would split Pt 5d.", "The remaining notes are on the crystal's structure and ground state.", "r²SCAN puts the magnetic metals Cr, Fe and Co too low in energy beside many of their compounds, so one that has been made can seem unstable, most of all where that element is among its competing phases.", "r²SCAN can give a metal moments that are too large, or that the real one lacks, and can choose the wrong order."], "values": {"filled_shells": {"Fe 3d": {"electrons_per_atom": 6.7, "centre_eV": -2.85, "lower_mark_eV": -5.2, "upper_mark_eV": -0.8}, "Pt 5d": {"electrons_per_atom": 9.1, "centre_eV": -3.4, "lower_mark_eV": -5.7, "upper_mark_eV": -1.0}}, "states_at_the_fermi_level_per_eV_per_atom": 0.52, "mean_states_per_eV_per_atom_in_ranges_from_the_fermi_level": {"−1.5 to 0 eV": 1.2, "−0.3 to 0 eV": 0.72, "0 to 0.3 eV": 0.47, "0 to 1.5 eV": 0.58}, "shares_at_the_fermi_level_percent": {"Fe 3d": 53, "Pt 5d": 29, "the rest": 18}, "states_at_the_fermi_level_per_eV_per_atom_of_its_element": {"Fe 3d": 0.52, "Pt 5d": 0.33}}, "structure": {"cell": {"a": 4.832, "c": 26.088}, "sites": [["Fe", "3a", 0, 0, 0], ["Fe", "18h", 0.1659, 0.8341, 0.7439], ["Pt", "6c", 0, 0, 0.1673], ["Pt", "6c", 0, 0, 0.3458], ["Pt", "6c", 0, 0, 0.4513]], "relaxed_in": "r²SCAN", "starting_structure": "a calculated one from the Open Quantum Materials Database"}, "ground_state": {"method": "r²SCAN", "program": "our DFT code", "energy_above_hull_meV_per_atom": 129, "magnetic_order": "ferromagnetic"}, "notes_on_the_results": {"notes": ["Within 1.5 eV of the Fermi level the density of states, per eV and atom and averaged over about 0.1 eV, is highest (1.86) at −1.15 eV. Within 1.5 eV of the Fermi level it is lowest (0.44) at +0.80 eV."]}, "run_times": {"this_property": ["Our DFT code, r²SCAN single point with density of states (13 atoms, 9×9×9 k-mesh, 16×16×16 k-mesh for the density of states, spin-polarised): 1.8 min on 16 vCPUs (AMD EPYC)."]}}